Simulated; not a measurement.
{"material": "amorphous Fe₇₂Nb₁₁Si₉B₈", "nominal_atomic_percent": {"B": 8.0, "Fe": 72.0, "Nb": 11.0, "Si": 9.0}, "how_its_cells_were_made": "The learned potential PET-OMat-S 1.0 cooled 4 melts of about 100 atoms (starting temperature 2800 to 3100 K) at 78 to 85 K/ps, with its pressure corrected to DFT's, to 45% of their starting temperature, and then to 300 K in a few ps. VASP, in r²SCAN at one k-point, with collinear spin from a ferromagnetic start, then relaxed each glass's atoms and volume at 0 K. So fast a quench leaves more disorder than a real glass has, and the composition may really crystallise or unmix.", "cell": "Number 4 of 4. One cell's values scatter about the glass's.", "atoms_in_the_cell": {"B": 8, "Fe": 73, "Nb": 12, "Si": 9}, "structure": {"method": "A learned potential's quench, relaxed in r²SCAN by VASP.", "cubic_cell_side_angstrom": 10.74, "positions_angstrom": {"B": [[10.12, 6.09, 8.48], [2.85, 6.18, 3.25], [5.01, 0.51, 5.07], [9.14, 9.96, 1.68], [8.66, 9.3, 5.79], [10.44, 5.34, 5.22], [3.89, 9.91, 2.25], [7.41, 4.86, 6.9]], "Fe": [[1.18, 1.96, 4.2], [0.52, 10.61, 8.7], [10.53, 3.3, 5.65], [9.73, 6.42, 1.75], [3.28, 7.38, 4.98], [9.5, 8.08, 8.8], [4.56, 0.33, 0.74], [7.31, 8.29, 4.64], [5.78, 10.02, 9.59], [7.08, 6.18, 1.43], [9.52, 0.41, 5.11], [4.23, 1.31, 3.06], [2.65, 7.47, 0.06], [6.17, 6.57, 5.97], [6.51, 3.78, 0.44], [1.81, 4.85, 4.74], [4.18, 2.71, 0.88], [10.57, 4.49, 3.3], [6.84, 0.84, 8.1], [6.04, 4.18, 5.54], [8.42, 4.45, 5.04], [4.7, 7.83, 9.44], [1.73, 8.02, 8.49], [10.74, 4.21, 0.91], [10.43, 0.28, 2.9], [4.5, 1.5, 9.31], [2.15, 2.92, 6.24], [3.0, 0.87, 5.43], [1.15, 9.87, 4.45], [4.56, 3.98, 9.67], [0.4, 6.49, 10.32], [2.58, 1.13, 7.91], [0.05, 0.18, 0.47], [5.78, 10.09, 3.28], [5.09, 8.52, 1.02], [2.39, 9.52, 6.67], [0.92, 4.97, 7.15], [9.29, 4.36, 7.68], [3.9, 3.08, 4.64], [3.29, 9.87, 9.1], [10.66, 9.13, 6.49], [3.03, 5.97, 8.86], [7.69, 6.36, 8.32], [0.68, 0.77, 6.39], [8.48, 10.26, 9.84], [9.03, 10.6, 7.47], [4.4, 5.34, 4.16], [6.97, 3.6, 8.7], [4.02, 7.61, 7.21], [0.42, 4.35, 9.35], [7.03, 10.19, 1.03], [2.1, 0.47, 2.44], [8.21, 4.21, 2.4], [6.32, 1.67, 1.91], [7.64, 8.29, 2.31], [9.6, 8.86, 3.8], [5.13, 7.64, 3.33], [0.46, 8.79, 1.92], [1.41, 7.09, 6.41], [9.33, 2.42, 3.71], [1.42, 6.13, 1.78], [2.49, 9.82, 0.57], [2.79, 8.17, 2.46], [4.69, 10.45, 7.2], [3.53, 9.73, 4.24], [8.85, 6.44, 3.86], [5.51, 3.82, 2.73], [8.02, 10.7, 3.3], [6.02, 5.92, 10.05], [9.23, 8.32, 0.5], [5.43, 5.37, 7.83], [6.95, 10.69, 5.8], [3.49, 5.12, 6.46]], "Nb": [[8.72, 5.19, 10.3], [7.02, 8.74, 7.55], [9.14, 2.13, 9.36], [4.89, 2.39, 6.92], [8.23, 2.32, 6.58], [8.73, 1.7, 1.21], [0.7, 7.12, 4.01], [6.71, 2.04, 4.27], [4.29, 5.78, 1.3], [1.75, 1.99, 10.38], [2.56, 3.73, 2.53], [9.23, 6.95, 6.35]], "Si": [[0.45, 2.53, 7.9], [0.55, 8.85, 10.27], [6.67, 1.47, 10.32], [2.7, 3.58, 8.37], [5.26, 8.83, 5.51], [7.15, 8.04, 10.24], [0.46, 2.23, 1.95], [2.3, 4.64, 0.03], [6.65, 5.75, 3.71]]}}, "density": {"method": "The volume that VASP's r²SCAN gave after the learned potential's quench.", "known_error": "Against 31 measured amorphous metals it was 3% high on average, and its root-mean-square error in a change was 9%.", "g_per_cm3": 7.41}}